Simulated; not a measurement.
{"formula": "Hg2InCl", "space_group": "Cmcm", "property": "band gap", "method": {"name": "HSE06, without phonons or spin–orbit coupling, but for the values that name the coupling", "program": "dft", "known_error": "In our tests HSE06 closed several narrow gaps, of up to 0.3 eV, and an optical one of 0.75 eV. A zero can also be false where the real crystal has a lower symmetry."}, "notes": ["The calculation keeps the crystal's symmetry, so it could miss a gap that needs orbitals or charges to order, or atoms to pair."], "structure": {"cell": {"a": 4.189, "b": 23.169, "c": 4.405}, "sites": [["Hg", "4c", 0, 0.0605, 0.25], ["Hg", "4c", 0, 0.4408, 0.25], ["In", "4c", 0, 0.8255, 0.25], ["Cl", "4c", 0, 0.7045, 0.25]], "relaxed_in": "r²SCAN+rVV10", "starting_structure": "a calculated one from the Alexandria database"}, "values": {"band_gap_eV": 0.0, "band_gap_with_spin_orbit_eV": 0.0}, "ground_state": {"method": "r²SCAN+rVV10", "program": "dft", "energy_above_hull_meV_per_atom": 27, "band_gap_eV": 0.0, "band_gap_with_spin_orbit_eV": 0.0, "magnetic_order": "none"}, "notes_on_the_results": {"notes": ["When HSE06 is made self-consistent with spin–orbit coupling, there is still no gap."]}, "run_times": {"this_property": ["HSE06 single point with band energies (8 atoms, 100 k-points, bands at 3 k-points): 25 s on 16 vCPUs (AMD EPYC).", "r²SCAN+SOC single point with band energies (8 atoms, 160 k-points, with a search for the band edges over many further k-points): 34 s on 16 vCPUs (Intel Xeon).", "HSE06+SOC single point with band energies (8 atoms, 100 k-points, bands at 2 k-points): 2.2 min on 32 vCPUs (AMD EPYC).", "r²SCAN single point, 2 runs (8 atoms): 4 s (60 k-points) and 12 s (480 k-points) on 4 vCPUs (AMD EPYC).", "r²SCAN single point with band energies (8 atoms, 200 k-points, bands at 236 k-points): 25 s on 16 vCPUs (Intel Xeon).", "Together these used 94 vCPU-minutes."]}}